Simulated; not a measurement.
{"formula": "K2PtF6", "space_group": "P-3m1", "property": "electric field gradients and quadrupole couplings", "method": {"name": "r²SCAN", "program": "dft", "known_error": "In our tests on 74 crystals, 83 quadrupole couplings of various elements lay typically 10% from the measured ones, and within 25% four times in five, though small ones can be far off."}, "notes": ["The gradients are for atoms at rest. Vzz is the tensor's principal value of largest size. A coupling is the size of eQVzz/h, for the isotope's tabulated quadrupole moment Q (Stone, IAEA, INDC(NDS)-0833, 2021).", "Spin–orbit coupling is left out, which can move the gradients at and beside Pt. In our tests it moved some heavy elements' by next to nothing, and Bi's in Bi₂Se₃ by over half.", "The remaining notes are on the crystal's structure and ground state.", "In our tests on compounds of Rh, Ir, Pd, Pt or Au with oxygen or a halogen, the gap in r²SCAN was typically 30 to 50% narrower than HSE06's, which may itself be too wide.", "With spin–orbit coupling a gap in r²SCAN is usually too narrow, so it needn't be nearer the real one than the gap without."], "caution": "The crystal's structure or ground state is in some doubt; see the notes after the results.", "values": {"sites": {"K": {"Vzz_1e21_V_per_m2": -0.3, "asymmetry": 0.0, "Vzz_axis": "along c", "isotope": "39K", "quadrupole_coupling_size_MHz": 0.43, "highest_NQR_line_MHz": 0.215}, "Pt": {"Vzz_1e21_V_per_m2": null}, "F": {"Vzz_1e21_V_per_m2": 21.4, "asymmetry": 0.06}}}, "structure": {"cell": {"a": 5.771, "c": 4.57}, "sites": [["K", "2d", "1/3", "2/3", 0.284], ["Pt", "1a", 0, 0, 0], ["F", "6i", 0.1646, 0.8354, 0.7724]], "relaxed_in": "r²SCAN", "starting_structure": "a measured one from the Crystallography Open Database"}, "ground_state": {"method": "r²SCAN", "program": "dft", "energy_above_hull_meV_per_atom": 0, "magnetic_order": "none"}, "notes_on_the_results": {"notes": ["In 10²¹ V/m², Vzz comes out as −3.11 (asymmetry 0.00) at Pt. That isn't given as a value, since it's what is left of large parts that cancel, on which our codes have disagreed.", "The remaining notes are on the crystal's structure and ground state.", "Only estimates put some other structures of this formula higher, so one may still be lower. They rest partly on a stored DFT result in the DFT code's r²SCAN+rVV10, shifted by a fit to the scale of the DFT code's r²SCAN, and partly on a structure that a learned potential relaxed, and DFT didn't."]}, "run_times": {"this_property": ["r²SCAN single point with electric field gradients (9 atoms, 384 k-points): 7 s on 4 vCPUs (AMD EPYC)."]}}